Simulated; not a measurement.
{"formula": "MoF5", "space_group": "C2/m", "property": "a calculation that gave no result", "of": {"calculation": "magnetocrystalline anisotropy", "settings": {"functional": "r2SCAN", "self-consistent": false}}, "method": {"name": "magnetocrystalline anisotropy, for the crystal as relaxed in r²SCAN+U+rVV10 (U = 2.7 eV on Mo)", "program": "dft"}, "notes": ["The remaining notes are on the crystal's structure and ground state.", "r²SCAN+U+rVV10 can choose the wrong magnetic order, or give one to a crystal that really has none.", "A U can give moments to a compound with one d electron that really has none, as it does the metal SrVO₃, and VO₂, whose ions really pair."], "caution": "The crystal's structure or ground state is in some doubt; see the notes after the results.", "structure": {"cell": {"a": 9.359, "b": 14.082, "c": 4.917, "beta": 98.99}, "sites": [["Mo", "4g", 0, 0.207, 0], ["Mo", "4i", 0.2605, 0, 0.7447], ["F", "4i", 0.1286, 0, 0.4309], ["F", "4i", 0.3427, 0, 0.1045], ["F", "8j", 0.1118, 0.1879, 0.332], ["F", "8j", 0.118, 0.2967, 0.8776], ["F", "8j", 0.1275, 0.1025, 0.8697], ["F", "8j", 0.1249, 0.4058, 0.3631]], "relaxed_in": "r²SCAN+U+rVV10 (U = 2.7 eV on Mo)", "starting_structure": "a calculated one from the Materials Project"}, "ground_state": {"method": "r²SCAN+U+rVV10", "program": "dft", "energy_above_hull_meV_per_atom": 0, "magnetic_order": "ferrimagnetic"}, "notes_on_the_results": {"notes": ["The anisotropy is not settled, since second variation couldn't be solved, and self-consistent runs alone aren't made for an order of so low a symmetry. The finest k-mesh has 54 points, with a smearing of 0.05 eV.", "The remaining notes are on the crystal's structure and ground state.", "Its opposed Mo moments are equal, as in an antiferromagnet, and it counts as ferrimagnetic only because no symmetry relates their sites.", "The gap in r²SCAN+U+rVV10 may be too narrow, but a U on Mo or W can also open a gap in a crystal that is really a metal."]}, "run_times": {"this_calculation": ["r²SCAN single point with force-theorem magnetic anisotropy, stopped by an error (24 atoms, 36 k-points, spin-polarised): 40 s on 16 vCPUs (AMD EPYC).", "r²SCAN single point, 2 runs (24 atoms, spin-polarised): 18 s (36 k-points) and 31 s (54 k-points) on 16 vCPUs (AMD EPYC).", "pymatgen, Ewald sums of magnetic dipoles: 1 s on 4 vCPUs (Intel Xeon).", "Together these used 24 vCPU-minutes."]}}